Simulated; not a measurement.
{"formula": "MgAu14Sn", "space_group": "Amm2", "property": "Mössbauer parameters", "of": {"nucleus": "197Au"}, "method": {"name": "r²SCAN", "program": "dft", "known_error": "Those of linear gold(I) were 11 to 38% too small, and those of square-planar gold(III) up to 1.9 mm/s off, most of all where the measured one is near zero."}, "notes": ["Spin–orbit coupling is left out, which can move the gradients at and beside Au and Sn. In our tests it moved some heavy elements' by next to nothing, and Bi's in Bi₂Se₃ by over half."], "caution": "Some of these results are doubtful; see the notes after them.", "structure": {"cell": {"a": 9.529, "b": 5.973, "c": 10.026}, "sites": [["Mg", "2a", 0, 0, 0], ["Au", "2b", 0.5, 0, -0.0038], ["Au", "2b", 0.5, 0, 0.4971], ["Au", "4c", 0.2464, 0, 0.8289], ["Au", "4c", 0.2557, 0, 0.3266], ["Au", "4d", 0, 0.2468, 0.252], ["Au", "4e", 0.5, 0.2461, 0.7462], ["Au", "8f", 0.2477, 0.2456, 0.077], ["Sn", "2a", 0, 0, 0.5036]], "relaxed_in": "r²SCAN", "starting_structure": "a calculated one from the Alexandria database"}, "values": {"sites": {"Au1": {"isomer_shift_mm_per_s": null, "quadrupole_splitting_mm_per_s": -0.12}, "Au2": {"isomer_shift_mm_per_s": null, "quadrupole_splitting_mm_per_s": -0.23}, "Au3": {"isomer_shift_mm_per_s": null, "quadrupole_splitting_mm_per_s": 0.4, "Vzz_1e21_V_per_m2": 3.74, "asymmetry": 0.3, "Vzz_axis": "towards a neighbouring Mg"}, "Au4": {"isomer_shift_mm_per_s": null, "quadrupole_splitting_mm_per_s": 0.56, "Vzz_1e21_V_per_m2": 4.83, "asymmetry": 0.75, "Vzz_axis": "towards a neighbouring Sn"}, "Au5": {"isomer_shift_mm_per_s": null, "quadrupole_splitting_mm_per_s": 1.12, "Vzz_1e21_V_per_m2": 9.67, "asymmetry": 0.76, "Vzz_axis": "along c"}, "Au6": {"isomer_shift_mm_per_s": null, "quadrupole_splitting_mm_per_s": 0.25, "Vzz_1e21_V_per_m2": 2.17, "asymmetry": 0.71, "Vzz_axis": "along a"}, "Au7": {"isomer_shift_mm_per_s": null, "quadrupole_splitting_mm_per_s": 0.56, "Vzz_1e21_V_per_m2": 4.86, "asymmetry": 0.74, "Vzz_axis": "towards a neighbouring Au"}}}, "ground_state": {"method": "r²SCAN", "program": "dft", "energy_above_hull_meV_per_atom": 50, "magnetic_order": "none"}, "notes_on_the_results": {"notes": ["The parameters are for atoms at rest. Velocities are for the γ ray of 77.3 keV. The splitting has the sign of eQVzz, for the ground level's tabulated quadrupole moment Q of +547 mb (Stone, IAEA, INDC(NDS)-0833, 2021). A site's number counts its element's sites in the structure's order.", "At Au1 the isomer shift comes out as −0.93 mm/s.", "At Au1, a coarser mesh of k-points changes the quadrupole splitting by 0.05 mm/s.", "So its gradient, in 10²¹ V/m², isn't given as a value: Vzz = −1.11 along c and η = 0.42.", "At Au2 the isomer shift comes out as −0.99 mm/s.", "At Au2, a coarser mesh of k-points changes the quadrupole splitting by 0.06 mm/s.", "So its gradient, in 10²¹ V/m², isn't given as a value: Vzz = −2.15 along c and η = 0.03.", "At Au3 the isomer shift comes out as −0.61 mm/s.", "At Au3, a coarser mesh of k-points changes the quadrupole splitting by 0.02 mm/s.", "At Au4 the isomer shift comes out as −1.04 mm/s.", "At Au5 the isomer shift comes out as +0.73 mm/s.", "At Au6 the isomer shift comes out as −0.75 mm/s.", "At Au6, a coarser mesh of k-points changes the quadrupole splitting by 0.05 mm/s.", "At Au7 the isomer shift comes out as −0.05 mm/s.", "At Au7, a coarser mesh of k-points changes the quadrupole splitting by 0.03 mm/s.", "By Löwdin's projections in the DFT code, Au4's d orbitals hold 9.77 electrons, and dxy + dx²−y² − (dxz + dyz)/2 − dz² is +0.02, with z along the axis of Vzz; Au5's d orbitals hold 9.75 electrons, and dxy + dx²−y² − (dxz + dyz)/2 − dz² is +0.03, with z along the axis of Vzz; Au7's d orbitals hold 9.77 electrons, and dxy + dx²−y² − (dxz + dyz)/2 − dz² is +0.02, with z along the axis of Vzz. These counts move charge from anions to cations, so they compare only between sites with like neighbours, and to about 0.03 electron. A positive imbalance makes Vzz more positive, but uneven p orbitals, which aren't counted, often outweigh it.", "The isomer shift is against a source in Pt, from the density at the nucleus by a straight line that is fitted to the measured shifts of 12 sites. It misses those by nearly a fifth of their range, so the shift isn't given as a value."]}, "run_times": {"this_property": ["r²SCAN single point with electric field gradients (16 atoms, 640 k-points): 10 min on 4 vCPUs (Intel Xeon).", "r²SCAN single point with electric field gradients on a coarser k-mesh as a check (16 atoms, 336 k-points): 3.4 min on 4 vCPUs (Intel Xeon).", "r²SCAN single point (16 atoms, 864 k-points): 1.8 min on 16 vCPUs (Intel Xeon).", "Together these used 84 vCPU-minutes."]}}